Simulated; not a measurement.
{"formula": "TaPd3", "space_group": "I4/mmm", "property": "relaxed structure and ground state", "method": {"name": "B3LYP", "program": "dft", "in_general": "The crystal is relaxed with density functional theory in a plane-wave PAW code, using B3LYP, a hybrid functional that was fitted to molecules, with a fifth of exact exchange, with spin. DFT starts from a learned potential's guess (PET-MAD or PET-OMat) where that lies near the starting structure, and from the starting structure too where the guess goes far. A few collinear magnetic orders are tried wherever a moment survives, and the relaxation keeps the starting symmetry unless such an order lowers it. All this is at 0 K, for perfectly ordered crystals, without zero-point energy, spin–orbit coupling, a Hubbard U or long-range dispersion forces. Here r²SCAN relaxes each crystal first and searches its magnetic orders. B3LYP then relaxes it again on a coarser k-mesh, and its energy is corrected to the usual mesh by the change that r²SCAN shows between the two. In HSE06, where we tested it, that leaves an error of about 2 meV per atom in an insulator, and up to 20 in a metal. Where both functionals give a crystal no moments and a gap of over 0.15 eV, and r²SCAN shows that the coarser mesh displaces its structure, that is corrected in the same way."}, "notes": ["B3LYP began from r²SCAN's result, and ran on a coarser k-mesh. Its energy is corrected to the usual mesh by the change that r²SCAN shows between the two, which in a metal leaves it uncertain by 5 to 20 meV per atom."], "structure": {"cell": {"a": 3.948, "c": 8.108}, "sites": [["Ta", "2a", 0, 0, 0], ["Pd", "2b", 0, 0, 0.5], ["Pd", "4d", 0, 0.5, 0.25]], "relaxed_in": "B3LYP", "starting_structure": "a measured one from the Crystallography Open Database", "before_relaxation": {"space_group": "I4/mmm", "cell": {"a": 3.88, "c": 7.978}, "sites": [["Ta", "2a", 0, 0, 0], ["Pd", "2b", 0, 0, 0.5], ["Pd", "4d", 0, 0.5, 0.25]]}}, "values": {"volume_Å3_per_atom": 15.8, "density_g_per_cm3": 13.15, "formation_energy_eV_per_atom": -0.539, "band_gap_eV": 0.0, "magnetic_order": "none"}, "measured": ["Measured at an unlisted temperature: a = 3.880 Å and c = 7.978 Å (Transactions of the Metallurgical Society of AIME 227, 1028, 1963; COD 1523443). The relaxed volume is 5.2% larger."], "notes_on_the_results": {"notes": ["Relaxed TaPd₃: space group I4/mmm, 4 atoms in the primitive cell, 15.80 Å³ per atom, 13.15 g/cm³", "Neighbours: Ta has 12 Pd (4 at 2.79 and 8 at 2.83 Å) [cuboctahedron]. Pd1 has 4 Ta at 2.79 Å and 8 Pd at 2.83 Å [cuboctahedron]. Pd2 has 8 Pd (4 at 2.79 and 4 at 2.83 Å) and 4 Ta at 2.83 Å [cuboctahedron]. The shortest Ta–Ta distance is 3.95 Å.", "Formation energy: −0.539 eV per atom, from bcc Ta (space group Im-3m) and fcc Pd (space group Fm-3m, ferromagnetic in the lowest state that our search found in B3LYP, unlike the real metal).", "Magnetism: no moments. No lower state with moments came from a search in r²SCAN, or from a start with high spins in B3LYP.", "r²SCAN had relaxed the crystal to 15.18 Å³ per atom.", "Band gap (B3LYP): none, so it is a metal."]}, "run_times": {"this_calculation": ["r²SCAN single point, 10 runs: from 3 s (4 atoms, 600 k-points, light settings) to 12 s (8 atoms, 300 k-points, spin-polarised, light settings) on 4 vCPUs, summing to 68 s.", "r²SCAN relaxation (4 atoms, 600 k-points, 3 steps): 6 s on 4 vCPUs (Intel Xeon 6975P-C).", "r²SCAN relaxation (4 atoms, 3,456 k-points, 4 steps): 12 s on 16 vCPUs (AMD EPYC).", "B3LYP single point, 3 runs (4 atoms, 432 k-points): from 95 s to 5.2 min (spin-polarised) on 16 vCPUs (Intel Xeon), summing to 9.3 min.", "B3LYP relaxation (4 atoms, 432 k-points, 5 steps): 3.0 min on 16 vCPUs (AMD EPYC).", "Together these used 3.4 vCPU-hours."]}}